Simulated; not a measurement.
{"formula": "SrPtBi3", "space_group": "Pmn2_1", "property": "relaxed structure and formation energy", "method": {"name": "r²SCAN+rVV10", "program": "our DFT code"}, "notes": ["The values with spin–orbit coupling rest on a further run, with no atom moved. All the others leave it out. In our tests on four compounds of Pb, formation energies lay 0.12 eV per atom below measured enthalpies on average without the coupling, and 0.03 below with it.", "The hull is built from a list of measured and predicted phases of these elements, in the same method. Most of those were relaxed by a learned potential and then loosely by DFT, which in a few left the potential's cell as it was.", "In our tests the cohesive energies of 22 transition metals missed by 0.4 eV per atom on average, and a compound carries its elements' errors in proportion.", "Without spin–orbit coupling, which lowers free atoms of Tl, Pb, Bi and Po, the cohesive energy is too high.", "The states at the Fermi level are averaged over about 0.1 eV.", "A label such as Bi1 counts that element's sites, in the structure's order.", "The formation energy is relative to fcc Sr (ferromagnetic in r²SCAN+rVV10, unlike the real metal; the moments lower that metal by about 8 meV per Sr atom), fcc Pt and rhombohedral Bi.", "Our list of phases has no other structure of this formula, so none was compared."], "values": {"formation_energy_eV_per_atom": -0.481, "energy_above_hull_meV_per_atom": 97, "cohesive_energy_eV_per_atom": 3.62, "band_gap_eV": 0.0, "states_at_fermi_level_per_eV_per_atom": 0.42, "unenhanced_sommerfeld_coefficient_mJ_per_K2_per_mol_of_atoms": 0.99, "density_g_per_cm3": 10.14, "volume_Å3_per_atom": 29.79, "magnetic_order": "none", "formation_energy_with_spin_orbit_eV_per_atom": -0.434, "band_gap_with_spin_orbit_eV": 0.0, "states_at_fermi_level_with_spin_orbit_per_eV_per_atom": 0.45, "dimensions_of_bonding": 3, "is_polar": true, "nearest_neighbours_Å": {"Pt–Bi": 2.73, "Sr–Pt": 3.23}, "neighbours": {"Sr": "1 Pt at 3.23 Å and 12 Bi at 3.37 to 4.16 Å [3 more Pt at 4.12 Å]", "Pt": "5 Bi (1 at 2.73, 2 at 2.75 and 2 at 2.81 Å) and 1 Sr at 3.23 Å", "Bi1": "1 Pt at 2.73 Å, 4 Bi (2 at 3.32 and 2 at 3.41 Å) and 4 Sr (1 at 3.37, 2 at 3.58 and 1 at 4.16 Å) [2 more Bi at 4.13 Å]", "Bi2": "2 Pt at 2.75 and 2.81 Å (126° apart), 4 Bi at 3.32 to 3.64 Å and 4 Sr at 3.60 to 4.00 Å"}, "lowest_mixture_of_other_formulas": [{"formula": "PtBi2", "space_group": "Pbca", "share_of_atoms": 0.48, "formation_energy_eV_per_atom": -0.274, "structure_is_from": "the Materials Project"}, {"formula": "Sr2Bi3", "space_group": "Pnna", "share_of_atoms": 0.4, "formation_energy_eV_per_atom": -0.855, "structure_is_from": "the Materials Project"}, {"formula": "SrPtBi", "space_group": "Pnma", "share_of_atoms": 0.12, "formation_energy_eV_per_atom": -0.868, "structure_is_from": "Alexandria"}], "energy_above_that_mixture_meV_per_atom": 97}, "structure": {"cell": {"a": 7.057, "b": 6.464, "c": 6.531}, "sites": [["Sr", "2a", 0, 0.174, 0], ["Pt", "2a", 0, 0.5956, 0.2664], ["Bi", "2a", 0, 0.8861, 0.569], ["Bi", "4b", 0.2423, 0.3136, 0.4644]], "relaxed_in": "r²SCAN+rVV10", "before_relaxation": {"source": "a calculated one from the Alexandria database", "space_group": "Pmn2_1", "cell": {"a": 7.034, "b": 6.641, "c": 6.637}, "sites": [["Sr", "2a", 0, 0.1899, 0], ["Pt", "2a", 0, 0.5903, 0.283], ["Bi", "2a", 0, 0.8822, 0.5798], ["Bi", "4b", 0.2447, 0.3088, 0.4766]]}}, "repeats": [{"of": "relaxation and ground state", "report": ["VASP relaxed SrPtBi₃ again in r²SCAN+rVV10, from our DFT code's structure but with its own starting spins, with VASP's own PAW files and energies of the elements. Our DFT code's values are in brackets.", "It has space group Pmn2_1, with a = 6.994 Å (7.057 Å), b = 6.559 Å (6.464 Å), c = 6.524 Å (6.531 Å), and no atom shifted by more than 0.099 Å within the cell.", "Formation energy: −0.480 eV per atom (−0.481).", "Volume: 29.93 Å³ per atom (29.79).", "Gap: 0.00 eV (0.00)."], "run_times": {"this_calculation": ["The learned potential PET-OMat, finite-difference Hessian to precondition DFT's relaxation, 2 runs (10 atoms): 8 to 9 s each on 4 vCPUs (Intel Xeon)."]}}], "notes_on_the_results": {"notes": ["DFT reaches this structure both by itself and after a learned potential has taken the relaxation's first steps. No distortion of lower symmetry was looked for, except any that an order of spins or orbitals brings, so the crystal may be unstable against one.", "No moments survive from a start with parallel spins."], "on_the_method": {"known_error": "On compounds with a large volume per atom in our tests, it missed measured formation enthalpies by 0.06 eV per atom and volumes by 1.7% on average. Its competing phases and elements may have used any of our builds. Put on one zero, their energies agreed within 0.13 meV per atom in nine of ten, but about one magnetic run in fifty ended in another state."}}, "run_times": {"relaxation_and_ground_state": ["The learned potential PET-MAD, first guess at the structure, which DFT may not use (10 atoms): 9 s on 4 vCPUs (Intel Xeon).", "Our DFT code, r²SCAN+rVV10 single point, 3 runs (10 atoms): from 18 s (120 k-points, light settings) to 23 s (36 k-points, spin-polarised) on 4 vCPUs (AMD EPYC), summing to 63 s.", "Our DFT code, r²SCAN+rVV10 single point, 2 runs (10 atoms): 10 s (120 k-points, spin-polarised, light settings) and 18 s (300 k-points) on 16 vCPUs (AMD EPYC).", "Our DFT code, r²SCAN+rVV10 relaxation, 3 runs (10 atoms): from 13 s (54 k-points, 6 steps) to 28 s (128 k-points, 9 steps) on 16 vCPUs (AMD EPYC), summing to 64 s.", "Our DFT code, r²SCAN+rVV10 single point with band energies (10 atoms, 150 k-points, bands at 158 k-points): 25 s on 16 vCPUs (AMD EPYC).", "Our DFT code, r²SCAN+rVV10 single point with density of states (10 atoms, 64 k-points, 512-point k-mesh for the density of states): 12 s on 16 vCPUs (AMD EPYC).", "Our DFT code, r²SCAN+rVV10+SOC single point with density of states (10 atoms, 64 k-points, 512-point k-mesh for the density of states): 64 s on 16 vCPUs (AMD EPYC).", "Together these used 56 vCPU-minutes."]}}